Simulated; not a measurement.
{"formula": "AsSe2", "space_group": "C2/m", "property": "Seebeck coefficient against doping and temperature", "of": {"carriers": "electrons"}, "method": {"name": "Boltzmann equation at a constant relaxation time, on r²SCAN's bands with spin–orbit coupling and without rVV10", "program": "The DFT code and BoltzTraP2 26.3.1", "known_error": "In our tests on 18 doped crystals with gaps under 1 eV in r²SCAN, it missed 76 measured coefficients by 24 μV/K in the median, and nine in ten by under 100."}, "notes": ["BoltzTraP2 interpolated the bands from 636 k-points that symmetry leaves distinct, and misses further points near the edges by about 2 meV.", "Each mass is that of one parabolic band with as many electrons and the same conductivity or Seebeck coefficient. Those are of the electrons alone, and count the undoped crystal's own among them.", "The values without an axis are for grains of all orientations side by side. In so low a symmetry the axes are the conductivity's principal ones, which are found anew at each doping and temperature.", "While one sign of carrier conducts, the coefficient depends on how the relaxation time changes with energy, and not on its length. The second set of values has scattering in proportion to the density of states, which in doped crystals missed measurements by more, nearly always falling short, and sometimes had the wrong sign.", "Doping only moves the Fermi level in the static crystal's bands, which is crude at 10²¹ per cm³. Phonon drag and polarons are left out, and whether the crystal can be so doped or so heated isn't calculated."], "caution": "Some of these results are doubtful; see the notes after them.", "structure": {"cell": {"a": 14.973, "b": 3.851, "c": 5.711, "beta": 111.29}, "sites": [["As", "4i", 0.1567, 0, 0.0564], ["Se", "4i", 0.2096, 0, 0.7109], ["Se", "4i", 0.4726, 0, 0.1706]], "relaxed_in": "r²SCAN+rVV10", "starting_structure": "a calculated one from the Alexandria database"}, "values": {"net_doping_per_cm3": [1e+18, 1e+19, 1e+20, 1e+21], "seebeck_coefficient_microvolt_per_K": {"300 K": [-404, -214, -73, -38], "600 K": [-502, -311, -144, -67], "900 K": [-212, -369, -207, -95]}, "seebeck_coefficient_with_scattering_by_density_of_states_microvolt_per_K": {"300 K": [-349, -164, -28, -9], "600 K": [-435, -241, -66, -10], "900 K": [-381, -293, -111, -15]}, "seebeck_coefficient_by_axis_microvolt_per_K": {"best conducting": {"300 K": [-405, -215, -74, -28], "600 K": [-502, -312, -144, -54], "900 K": [-160, -363, -201, -78]}, "second": {"300 K": [-403, -212, -69, -35], "600 K": [-495, -303, -133, -62], "900 K": [-227, -356, -190, -102]}, "third": {"300 K": [-406, -217, -79, -63], "600 K": [-522, -330, -173, -103], "900 K": [-419, -425, -260, -122]}}, "conductivity_over_relaxation_time_1e18_per_ohm_m_s": {"300 K": [0.1, 1.0, 8.8, 42], "600 K": [0.089, 0.88, 7.6, 41], "900 K": [0.18, 0.73, 6.4, 40]}, "conductivity_over_relaxation_time_by_axis_1e18_per_ohm_m_s": {"best conducting": {"300 K": [0.17, 1.6, 14, 66], "600 K": [0.14, 1.4, 12, 64], "900 K": [0.32, 1.2, 10, 59]}, "second": {"300 K": [0.11, 1.1, 8.9, 32], "600 K": [0.091, 0.89, 7.5, 32], "900 K": [0.17, 0.71, 6.0, 32]}, "third": {"300 K": [0.035, 0.34, 3.1, 27], "600 K": [0.032, 0.32, 3.0, 28], "900 K": [0.065, 0.31, 2.9, 29]}}, "undoped_seebeck_coefficient_microvolt_per_K": {"600 K": -108, "900 K": -43}, "undoped_seebeck_coefficient_with_scattering_by_density_of_states_microvolt_per_K": {"600 K": -559, "900 K": -359}, "undoped_seebeck_coefficient_by_axis_microvolt_per_K": {"best conducting": {"600 K": -18, "900 K": 19}, "second": {"600 K": -187, "900 K": -68}, "third": {"600 K": -411, "900 K": -320}}, "undoped_conductivity_over_relaxation_time_1e18_per_ohm_m_s": {"600 K": 0.0083, "900 K": 0.16}, "undoped_conductivity_over_relaxation_time_by_axis_1e18_per_ohm_m_s": {"best conducting": {"600 K": 0.015, "900 K": 0.29}, "second": {"600 K": 0.0078, "900 K": 0.15}, "third": {"600 K": 0.0023, "900 K": 0.051}}, "undoped_carriers_of_each_sign_per_cm3": {"600 K": 5.7e+16, "900 K": 1.3e+18}, "fermi_level_above_the_conduction_band_bottom_eV": {"300 K": [-0.06, 0.01, 0.14, 0.38], "600 K": [-0.17, -0.05, 0.11, 0.37], "900 K": [-0.27, -0.14, 0.06, 0.35]}, "conductivity_mass_in_electron_masses": {"300 K": [0.27, 0.28, 0.32, 0.67], "600 K": [0.32, 0.32, 0.37, 0.68], "900 K": [0.39, 0.4, 0.44, 0.71]}, "seebeck_mass_in_electron_masses": {"300 K": [0.5, 0.5, 0.54, 1.3], "600 K": [0.55, 0.56, 0.62, 1.2], "900 K": [0.66, 0.67, 0.73, 1.1]}, "highest_power_factor_over_relaxation_time_1e10_W_per_m_K2_s": {"300 K": 5.9, "600 K": 19, "900 K": 36}, "doping_at_that_power_factor_per_cm3": {"300 K": 1e+21, "600 K": 9e+20, "900 K": 8e+20}, "seebeck_coefficient_at_that_power_factor_microvolt_per_K": {"300 K": -38, "600 K": -69, "900 K": -104}, "with_a_coefficient_of_at_least_100_microvolt_per_K": {"highest_power_factor_over_relaxation_time_1e10_W_per_m_K2_s": {"300 K": 5.4, "600 K": 17}, "doping_at_that_power_factor_per_cm3": {"300 K": 3e+19, "600 K": 3e+20}, "seebeck_coefficient_at_that_power_factor_microvolt_per_K": {"300 K": -135, "600 K": -101}}, "gap_of_these_bands_eV": 0.75}, "ground_state": {"method": "r²SCAN+rVV10", "program": "dft", "energy_above_hull_meV_per_atom": 41, "magnetic_order": "none"}, "notes_on_the_results": {"notes": ["The undoped crystal's own electrons and holes change the coefficient by 10 μV/K or more up to 10¹⁹ per cm³ at 900 K, and the second set's often at heavier doping and lower temperature too. Those values hang on the gap, and on giving electrons and holes the same relaxation time. r²SCAN usually makes a gap too narrow. HSE06 gives these bands a gap of 1.08 eV.", "The bands have a gap of 0.75 eV, against a gap of 0.76 eV without spin–orbit coupling.", "Within 0.3 eV of their bottom, the conduction bands have minima at a point near k = (0.67, 0, 0.33) (2 valleys) and at the zone-boundary point k = (0, 0, 0.5) (one valley, 0.22 eV higher). Here k is in the reciprocal axes of the conventional cell. Valleys with a barrier of under 15 meV between them count as one.", "The undoped values hang on the gap, and the coefficient above all on the assumption that electrons and holes have the same relaxation time. At 600 K they hold only for a perfect crystal, since a real one's defects can outnumber so few carriers. At 300 K the gap is too wide for the sums to give them.", "The highest power factor is sought among the dopings of 10¹⁷ to 10²¹ per cm³ that give the coefficient the carriers' own sign, and leave the Fermi level within 0.5 eV of the gap. At 300 K it is still rising at one of those limits. At 300 and 600 K its coefficient is under 100 μV/K in size, so the carriers' own conduction of heat would leave a poor thermoelectric.", "The remaining notes are on the crystal's structure and ground state.", "Another structure of this formula, one from Alexandria in space group C2, lies 26 meV per atom below the crystal.", "At its size, the gap in r²SCAN+rVV10 is typically 20 to 40% too narrow, by our tests, and can be under half the real one."]}, "run_times": {"this_property": ["r²SCAN single point, 2 runs (6 atoms): 6 s (64 k-points) and 12 s (240 k-points) on 4 vCPUs (AMD EPYC).", "r²SCAN single point with band energies (6 atoms, 196 k-points, bands at 216 k-points): 9 s on 16 vCPUs (AMD EPYC).", "r²SCAN single point with band energies, 2 runs (6 atoms, 196 k-points): 9 s (bands at 17 k-points) and 11 s (bands at 65 k-points) on 4 vCPUs (AMD EPYC).", "r²SCAN+SOC single point with band energies, 4 runs (6 atoms, 135 k-points): from 14 s (bands at 36 k-points) to 39 s (bands at 303 k-points) on 16 vCPUs (AMD EPYC), summing to 1.7 min.", "BoltzTraP2, band interpolation and Boltzmann transport (6 atoms, 7 bands, 636 irreducible k-points): 27 s on 4 vCPUs (AMD EPYC).", "BoltzTraP2, band interpolation and search for valleys (6 atoms, 7 bands, 636 irreducible k-points): 26 s on 4 vCPUs (AMD EPYC).", "Together these used 36 vCPU-minutes."]}}